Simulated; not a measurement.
{"formula": "AgCuCdSiTe4", "space_group": "I-4", "property": "point defect", "of": {"defect": "Mn on Cu's site"}, "method": {"name": "HSE06 supercell at one k-point, with the atoms held where r²SCAN+rVV10 left them after a search in PBEsol, and corrected for its size", "program": "VASP 6.6.1, with our DFT code for the band gap and the permittivities, and pydefect 0.10.1 for the correction", "known_error": "Twelve levels of V to Ni in five semiconductors, none an oxide or halide, lay 0.2 eV too near the valence band on average and up to 0.75."}, "notes": ["Charges from +4 to −2 were calculated, in a supercell of 48 atoms whose images lie 11.5 Å apart. There, at one mean-value k-point, away from Γ, VASP relaxed 36 defect structures with PBEsol, and then, with r²SCAN+rVV10, the best at each charge that the defect held. A relaxation stops, often at its first step in the second functional, once it is predicted to gain under 4 meV more in the first or 8 meV in the second, and that gain is counted. One that runs out of steps may have up to 50 meV left. The size correction (after Kumagai and Oba) uses a static permittivity of 11.9 to 12.7 by axis.", "Where Mn has a partly filled d or f shell, its levels are less sure, since its structures and spins are r²SCAN's, and a hybrid too can misplace such a shell.", "Only the nearest neighbours are listed, so longer bonds may be left out.", "The remaining notes are on the crystal's structure and ground state.", "r²SCAN+rVV10 puts Cu's and Ag's filled d levels too high, so such a compound's gap is typically 0.6 to 1.1 eV too narrow, and can close.", "With spin–orbit coupling a gap in r²SCAN+rVV10 is usually too narrow, so it needn't be nearer the real one than the gap without."], "caution": "Some of these results are doubtful; see the notes after them.", "values": {"host_band_gap_eV": 1.16, "stable_charges": [1, 0], "further_charges_may_be_stable": true, "transition_levels": [{"charges": "+1/0", "above_valence_band_eV": null, "below_conduction_band_eV": null}]}, "structure": {"cell": {"a": 6.231, "c": 12.021}, "sites": [["Ag", "2a", 0, 0, 0], ["Cu", "2b", 0, 0, 0.5], ["Cd", "2c", 0, 0.5, 0.25], ["Si", "2d", 0, 0.5, 0.75], ["Te", "8g", 0.2151, 0.2581, 0.6214]], "relaxed_in": "r²SCAN+rVV10", "starting_structure": "a calculated one from the Open Quantum Materials Database"}, "ground_state": {"method": "r²SCAN+rVV10", "program": "our DFT code", "energy_above_hull_meV_per_atom": 12, "magnetic_order": "none"}, "notes_on_the_results": {"notes": ["VASP then ran HSE06 on two of the defect's structures and on the perfect cell, with the atoms held. Those are the states that were stable in r²SCAN or might become so, and the hybrid hasn't tested any other charge. The valence-band top is the perfect cell's highest level, moved by r²SCAN's step from its k-point to the true top, and the gap of 1.2 eV is HSE06's by our DFT code. These values leave out spin–orbit coupling, which narrows the ground state's gap by 0.18 eV.", "As the Fermi level rises through the gap, the defect's charge goes from +1 to 0. (+1/0) isn't settled: at a charge of 0, a further electron may well be held like the one before it, but this method can't show by how much. It isn't known whether the defect can turn negative.", "Counting from the valence-band top, the study from r²SCAN+rVV10's energies, in the same gap, has (+1/0) not settled.", "At a charge of +1, with five unpaired electrons and 98% of the atoms' spin on one Mn, it has 4 Te at 2.70 Å, where Cu had 4 Te at 2.55 Å.", "These further numbers aren't settled. By HSE06's own states, at +1 and 0, (+1/0) lies 0.37 eV inside the conduction band."]}, "run_times": {"this_property": ["Our DFT code, r²SCAN single point, 2 runs (8 atoms): 13 s (36 k-points) and 16 s (200 k-points) on 4 vCPUs.", "Our DFT code, r²SCAN single point with band energies, 3 runs (8 atoms): from 21 s (5×5×5 k-mesh, bands at 3 k-points) to 62 s (5×5×5 k-mesh, bands at 87 k-points) on 4 vCPUs (Intel Xeon), summing to 1.8 min.", "Our DFT code, HSE06 single point with band energies (8 atoms, 75 k-points, bands at 1 k-point): 65 s on 16 vCPUs (AMD EPYC).", "Our DFT code, HSE06 single point (8 atoms, 75 k-points): 52 s on 16 vCPUs (AMD EPYC).", "Our DFT code, r²SCAN DFPT Γ-point phonons, permittivity and Born charges with their ground state (8 atoms, 200 k-points, further k-points of its own for the field's response): 1.9 min on 16 vCPUs (AMD EPYC).", "pydefect, finite-size charge corrections, 37 runs: 2 to 4 s each on 4 vCPUs, summing to 96 s.", "Its runs, timed or not, include those on the perfect crystal, and the semilocal search for the defect's structures."]}}